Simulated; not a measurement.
{"formula": "LiInW2O8", "space_group": "C2/c", "property": "Bader charges", "method": {"name": "r²SCAN, with Bader's analysis of the density", "program": "our DFT code", "known_error": "In our tests on over 100 crystals, our DFT code's and VASP's mean charges of an element differed by 0.01 e in the median, and by about 0.3 e at most, in perchlorates, where our DFT code's match a calculation with all the electrons."}, "notes": ["Sites are numbered by element in the order of the structure's list, and are given only where an element's atoms differ by 0.05 e or more.", "A Bader charge is not an oxidation state: in a salt it's usually smaller, and in an alloy it also counts how the atoms share the space.", "Our own script averages the atoms' charges, and gives any maximum of the density on a bond between two like atoms of a non-metal or metalloid to those atoms.", "The values leave out spin–orbit coupling.", "The remaining notes are on the crystal's structure and ground state.", "In a wide-gap oxide of Ti, V, Nb, Ta, Mo or W, the gap in r²SCAN is typically 0 to 15% below the measured edge of absorption, by our tests."], "values": {"mean_charges_e": {"Li": 0.92, "In": 2.08, "W": 3.12, "O": -1.16}, "charges_of_unlike_sites_e": {"O1": -1.11, "O2": -1.12, "O3": -1.23, "O4": -1.17}, "mean_basin_volumes_Å3": {"Li": 3.3, "In": 11.4, "W": 8.9, "O": 13.2}}, "structure": {"cell": {"a": 9.594, "b": 11.665, "c": 4.947, "beta": 90.96}, "sites": [["Li", "4e", 0, 0.1476, 0.25], ["In", "4e", 0, 0.6636, 0.25], ["W", "8f", 0.2421, 0.0899, 0.7474], ["O", "8f", 0.1288, 0.3175, 0.1038], ["O", "8f", 0.121, 0.1882, 0.5994], ["O", "8f", 0.1444, 0.4473, 0.5624], ["O", "8f", 0.1438, 0.0493, 0.0548]], "relaxed_in": "r²SCAN", "starting_structure": "a measured one from the Crystallography Open Database"}, "ground_state": {"method": "r²SCAN", "program": "our DFT code", "energy_above_hull_meV_per_atom": 0, "magnetic_order": "none"}, "run_times": {"this_property": ["Our DFT code, r²SCAN single point with Bader charges (24 atoms, 144 k-points): 14 s on 16 vCPUs (AMD EPYC)."]}}